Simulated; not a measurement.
{"formula": "Mg3Ti2Al18", "space_group": "Fd-3m", "property": "Raman spectrum", "method": {"name": "harmonic modes at Γ, from force constants by perturbation theory in r²SCAN", "program": "The DFT code, with our own scripts for the modes and their symmetries", "known_error": "In our tests on 8 metals, half of 23 measured Raman lines were met within 2.1%, but three were 13 to 15% off."}, "notes": ["The lines' areas aren't calculated.", "The k-points can move a metal's low modes far: in our tests a denser mesh raised one by half in one metal, and made a large imaginary one real in another."], "caution": "Some of these results are doubtful; see the notes after them.", "values": {"lines_allowed_by_symmetry": 16, "strongest_line_cm-1": null, "strongest_line_percent_of_area": null, "strongest_line_efficiency_1e-9_per_cm_per_sr": null, "total_efficiency_1e-9_per_cm_per_sr": null, "lines": [{"frequency_cm-1": 130, "symmetry": "T2g", "kinetic_energy_and_motion": "Mg 86%"}, {"frequency_cm-1": 148, "symmetry": "Eg", "kinetic_energy_and_motion": "Al 100%"}, {"frequency_cm-1": 154, "symmetry": "T2g", "kinetic_energy_and_motion": "Al 93%"}, {"frequency_cm-1": 181, "symmetry": "T2g", "kinetic_energy_and_motion": "Al 99%"}, {"frequency_cm-1": 190, "symmetry": "Eg", "kinetic_energy_and_motion": "Al 100%"}, {"frequency_cm-1": 205, "symmetry": "T2g", "kinetic_energy_and_motion": "Al 97%"}, {"frequency_cm-1": 237, "symmetry": "T2g", "kinetic_energy_and_motion": "Al 99%"}, {"frequency_cm-1": 257, "symmetry": "A1g", "kinetic_energy_and_motion": "Al 100%"}, {"frequency_cm-1": 259, "symmetry": "Eg", "kinetic_energy_and_motion": "Al 100%"}, {"frequency_cm-1": 281, "symmetry": "T2g", "kinetic_energy_and_motion": "Al 100%"}, {"frequency_cm-1": 290, "symmetry": "A1g", "kinetic_energy_and_motion": "Al 100%"}, {"frequency_cm-1": 297, "symmetry": "T2g", "kinetic_energy_and_motion": "Al 100%"}, {"frequency_cm-1": 309, "symmetry": "Eg", "kinetic_energy_and_motion": "Al 100%"}, {"frequency_cm-1": 316, "symmetry": "T2g", "kinetic_energy_and_motion": "Al 100%"}, {"frequency_cm-1": 366, "symmetry": "A1g", "kinetic_energy_and_motion": "Al 100%"}, {"frequency_cm-1": 394, "symmetry": "T2g", "kinetic_energy_and_motion": "Al 100%"}], "optical_modes_by_where_symmetry_allows_them": {"Raman": "3A1g + 4Eg + 9T2g", "infrared": "12T1u", "neither Raman nor infrared": "A1u + A2g + 5A2u + 6Eu + 6T1g + 8T2u"}}, "structure": {"origin_choice": 2, "cell": {"a": 14.657}, "sites": [["Mg", "8a", 0.125, 0.125, 0.125], ["Mg", "16c", 0, 0, 0], ["Ti", "16d", 0.5, 0.5, 0.5], ["Al", "48f", 0.4865, 0.125, 0.125], ["Al", "96g", 0.0589, 0.0589, 0.3253]], "relaxed_in": "r²SCAN", "starting_structure": "a calculated one from the Materials Project"}, "ground_state": {"method": "r²SCAN", "program": "dft", "energy_above_hull_meV_per_atom": 0, "magnetic_order": "none"}, "notes_on_the_results": {"notes": ["In r²SCAN the crystal has no gap, so any laser would be in resonance.", "A separate calculation of its harmonic spectrum, by frozen waves, found no imaginary mode at its own wavevectors."]}, "run_times": {"this_property": ["r²SCAN DFPT Γ-point phonons with their ground state (46 atoms, 5×5×5 k-mesh): 67 min on 16 vCPUs (AMD EPYC)."]}}